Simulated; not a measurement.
{"title": "A matched pair for the selective deposition of HfO₂: HfCl₄, with SiMe₂Cl₂ as the inhibitor, on Cu(111) and on SiO₂", "precursor": "HfCl₄ [hafnium tetrachloride]", "inhibitor": "SiMe₂Cl₂ [dichlorodimethylsilane]", "co-reactant": "H₂O [water]", "series": ["Selective deposition: HfCl₄ [hafnium tetrachloride], after each inhibitor, on two surfaces. The first is bare Cu(111), and the second is amorphous SiO₂ with 4.1 OH per nm²"], "method": "Plane-wave PAW DFT, on periodic slabs. Learned potentials quenched any glass and proposed the poses and paths, and r²SCAN+rVV10 refined the lowest, so it gives the structures, bond lengths and charges. The other functionals' energies are single points on those structures, with hybrids only where the slab has a gap. A lower pose or path may exist, and only a few sorts of first reaction were searched. On a layer those were up to three sorts at what is left of the surface, and one attack on the inhibitor.", "known_errors": "Such calculations failed our test of whether they predict a measured selectivity. A kinetic rule, which we fixed beforehand, turned their energies into a call of growth on one surface, on the other, or with no selectivity. It was right for 22 of 50 published cases (44%), where always saying “no selectivity” is right for 25. Of the 25 selective cases it got 6 and had 3 backwards, and it called 9 of the other 25 selective. Where all the functionals agreed it was right for 19 of 38. On 24 further cases it got 11, as does that same guess. This tests the slabs, the energies and that rule together, and says nothing of any one energy's accuracy. The simpler comparisons of rates that are given here weren't tested themselves, and neither they nor the methods' agreement should be read as a forecast of whether or where a film grows. Each surface is one small, ideal patch, which is taken to stay as it is. A rate is that of the most reactive site that was found, however scarce, so a face with few such sites can seem as reactive as one with many. Steps, grain boundaries, dirt, later reactions, the precursor's decomposition in the gas and the growth of nuclei are left out, so a ratio of first steps' rates isn't a film's selectivity. This method's transition states missed our check against measurements: r²SCAN+rVV10 put 18 of 19, mostly of small molecules on silicon and metals, lower against the gas than experiments do, and was off by 0.38 eV on average (76% of their mean size, or 3.7 decades in a rate at 250 °C), and rev-vdW-DF2 by 0.30 eV (59%). A second check judged r²SCAN+rVV10's mean errors by pass marks that we fixed beforehand. Its measurements are mostly of small molecules, and its desorptions mostly of weakly bound ones, near 200 K. The 55 free-energy barriers to desorption from metals were 22% off, mostly too high, which passes, but is no better than guessing one value for all (rev-vdW-DF2 was 30% off, mostly too low, and misses). Without Au and Ag r²SCAN+rVV10's error is 32%, which would miss. The 31 on bare oxides and graphite were 18% off, which passes (rev-vdW-DF2 was 29% off, and misses). The 20 prefactors of desorption were 1.5 decades off, mostly too high, which only just passes, but is no better than guessing one value for all. The 16 free-energy barriers to a first reaction on metals were 26% off, mostly too low, which misses (rev-vdW-DF2 was 26% off, mostly too low, and misses). The 14 free-energy barriers to a layer's decomposition on metals were 51% off, mostly too high, which misses, and is no better than guessing one value for all (rev-vdW-DF2 was 50% off, and misses). The worst was four times too high, in a perfect layer that left its fragments no free site, and 3 more layers gave no value. The 10 chances that a precursor reacts at a collision were 4.2 decades off, too high in 8, which misses, and is no better than guessing one value for all (rev-vdW-DF2 was 4.0 decades off, too high in 8, and misses). About half of those references are our estimates from the dose that saturates a face, whereas the calculation is for its best site. The 12 chances that H₂ or CH₄ reacts at a collision with a metal were 1.6 decades off, too high in 12, which passes (rev-vdW-DF2 was 1.0 decades off, too high in 10, and passes). The 43 full layers' densities were 27% off, which misses. On metals the outcome was right for 42 of 43 molecules that react on heating, and 18 of 27 that leave whole, which misses. Another 5 of its slowest cases hadn't ended. No rate was checked for a precursor of Mo, Ru or Hf, on a native oxide, or for any precursor on a layer. The SiO₂ slab isn't in its lowest form. The values here count from the slab as it was prepared, unless they say otherwise.", "definitions": "Energies are electronic ones, in eV, with no zero-point term. A binding energy, a top and a reaction energy count from the surface and the molecule apart, and are negative where they lie lower. A reaction's top is its highest saddle, or what stands in for one, and its products may lie higher still. Its barrier is that top above the whole molecule's bound state, as it's given. No barrier was searched between that state and the gas or a path's start, so the desorption barrier is taken as the binding's size. A reaction's values are those of the site where its path was followed, and its product may lie lower at another. A table of the fastest reaction's rates takes each method's own fastest at each temperature. But on a layer each reaction's way in from the gas was followed too, and gives the top where it's the harder step. A layer's loss counts from the intact layer, with any co-reactant apart. It's that of one of the better-held molecules, so a weaker one may go sooner, and the last ones later. A method that has no value for it is given r²SCAN+rVV10's in the fates. Those and the uptakes are a freshly dosed layer's, before any co-reactant. A star marks what is bound to the surface, and ·H a molecule or ligand that has taken up a hydrogen.", "rates": {"about": "Rates are by transition-state theory, from each named method's energies on r²SCAN+rVV10's structures, with a value for each temperature. The spread is the range of the methods' logarithms. rev-vdW-DF2 and optB88-vdW are close kin, so their agreement shows little. Gases are ideal, with their translation, rigid rotation, symmetry number and spin. Calculated vibrations are r²SCAN+rVV10's harmonic ones, of the whole molecule and of the surface's light atoms that it engages. A small imaginary one counts as real, and any under 50 cm⁻¹ is raised to that. Vibrations from the clean face are r²SCAN+rVV10's harmonic ones for the same sort of state without the inhibitor, so they leave out any entropy that crowding takes. Estimated vibrations come from a rule of ours, which turns a gas's rigid motions into soft vibrations and is fitted to calculated ones, so their prefactors are only typical ones. On 919 calculated states, most of them outside that fit, it misses the free energy's thermal part by 12% on average (about 13-fold in a rate at 280 °C), and by far more with bulky ligands, so it's shifted to match a like calculated state where there is one. Every site is taken to cover 0.2 nm², to match the calculated one, to ignore its neighbours and to trap each molecule that strikes it while it's empty. Desorption follows from that by detailed balance. “At once” marks a constant over kT/h, about 10¹³ s⁻¹, where this theory fails and no spread is given. A reaction's rate is how fast an unreacted site is converted for good, if that were its only reaction. A product can fall back until its by-product leaves, or until a further step uses it up, which is assumed to take a second. Only the time that a site spends unreacted is counted, so a rate can exceed that step's. A layer's group that leaves as a molecule counts as lost only once it's in the gas. An H atom that splits off an arriving molecule on a metal is assumed not to return. The rate includes the wait for a molecule, so it can't exceed the collisions, and methods that all reach that limit may still differ on the barrier. Tunnelling, other conformers and a weakly bound molecule's free gliding are left out, so the spread isn't the whole error. These are single steps on an ideal face, and not rates of growth.", "celsius": [150, 250, 350], "pressures_Pa": {"precursor": 10, "inhibitor": 100, "co-reactant": 100}}, "surfaces": {"Cu(111)": {"is": "bare Cu(111)", "work_function_eV": {"r²SCAN+rVV10": 4.93}}, "SiO₂": {"is": "amorphous SiO₂ with 4.1 OH per nm²", "note": "This is one patch of 1.5 nm² of one glass, whose sites differ from each other and from other patches'. It has strained small rings, and hollows about 5 Å deep.", "slab's_band_edges_from_the_vacuum_eV": {"r²SCAN+rVV10": {"highest_filled": -8.15, "lowest_empty": -1.93}, "HSE06-D3(BJ)": {"highest_filled": -9.09, "lowest_empty": -1.75}}}}, "precursor_on_the_clean_surfaces": {"Cu(111)": {"cell": "0.88 nm², 64 atoms before the gas, 4×4 k-points and 510 eV", "whole_molecule": {"held_by": "4 bonds between its Hf and the face's Cu and 3 bonds between its Cl and the face's Cu", "shortest_distances_Å": {"its Hf to the face's Cu": 2.51, "its Cl to the face's Cu": 2.43}, "its_most_stretched_bond": "Hf–Cl, by 8%", "bader_charge_of_the_bound_molecule_e": -0.3, "binding_energy_eV": {"r²SCAN+rVV10": -1.24, "rev-vdW-DF2": -0.72, "optB88-vdW": -0.78, "spread": "0.52 eV (42%)"}, "vibrations": "calculated", "desorption": {"log10_prefactor_per_second_at_250_C": 16.5, "log10_rate_constant_per_second": {"r²SCAN+rVV10": [3.0, 5.6, 7.4], "rev-vdW-DF2": [9.2, 10.6, 11.6], "optB88-vdW": [8.5, 10.1, 11.1], "spread": [6.2, 5.0, 4.2]}}}, "fastest_reaction_by_r²SCAN+rVV10_at_250_C": {"equation": "HfCl₄ → HfCl₃* + Cl*", "doubts": ["Some of these results are doubtful; see the notes after them."], "sort": "scission of its Hf–Cl bond", "lengths_at_its_top_Å": {"Hf–Cl, parting": 2.95}, "bader_charge_of_the_gas's_atoms_at_its_end_e": -0.21, "barrier_eV": {"r²SCAN+rVV10": 0.13, "rev-vdW-DF2": 0.08, "optB88-vdW": 0.08, "spread": "0.05 eV (38%)"}, "top_eV": {"r²SCAN+rVV10": -1.11, "rev-vdW-DF2": -0.64, "optB88-vdW": -0.7, "spread": "0.47 eV (42%)"}, "reaction_energy_eV": {"r²SCAN+rVV10": -1.19, "rev-vdW-DF2": -0.71, "optB88-vdW": -0.77, "spread": "0.48 eV (40%)"}, "vibrations": "calculated", "log10_prefactor_per_second_at_250_C": 12.8, "notes_on_the_results": {"doubts": ["By r²SCAN+rVV10 at 250 °C its product mostly falls back, so its rate rests on the assumed further step, and would be higher if that is quicker, as when its parts move apart on the metal or one of them desorbs."]}}, "log10_rate_of_the_fastest_reaction_per_site_per_second": {"r²SCAN+rVV10": [0.0, -1.4, -3.1], "rev-vdW-DF2": [-4.6, -6.1, -7.0], "optB88-vdW": [-3.9, -5.5, -6.5], "spread": [4.6, 4.7, 3.9]}}, "SiO₂": {"cell": "1.45 nm², 101 atoms before the gas, 1×1 k-points and 540 eV", "whole_molecule": {"held_by": "2 bonds between its Hf and the face's O and 2 hydrogen bonds between its Cl and the face's H", "shortest_distances_Å": {"its Hf to the face's O": 2.32, "its Cl to the face's H": 2.36}, "its_most_stretched_bond": "Hf–Cl, by 6%", "bader_charge_of_the_bound_molecule_e": -0.04, "binding_energy_eV": {"r²SCAN+rVV10": -1.32, "rev-vdW-DF2": -1.03, "optB88-vdW": -1.28, "HSE06-D3(BJ)": -1.36, "ωB97M-V": -1.44, "spread": "0.41 eV (31%)"}, "vibrations": "calculated", "desorption": {"log10_prefactor_per_second_at_250_C": 17.4, "log10_rate_constant_per_second": {"r²SCAN+rVV10": [3.0, 5.7, 7.6], "rev-vdW-DF2": [6.4, 8.5, 9.9], "optB88-vdW": [3.5, 6.2, 8.0], "HSE06-D3(BJ)": [2.5, 5.4, 7.3], "ωB97M-V": [1.6, 4.6, 6.7], "spread": [4.8, 3.9, 3.2]}}}, "fastest_reaction_by_r²SCAN+rVV10_at_250_C": {"equation": "O–H* + HfCl₄ → O–HfCl₃* + HCl", "sort": "exchange of its Cl with the face's O–H", "lengths_at_its_top_Å": {"O–H, parting": 1.39, "H–Cl, forming": 1.43, "Hf–O, forming": 2.1}, "barrier_eV": {"r²SCAN+rVV10": 0.59, "rev-vdW-DF2": 0.57, "optB88-vdW": 0.59, "HSE06-D3(BJ)": 0.63, "ωB97M-V": 0.72, "spread": "0.15 eV (25%)"}, "top_eV": {"r²SCAN+rVV10": -0.73, "rev-vdW-DF2": -0.47, "optB88-vdW": -0.69, "HSE06-D3(BJ)": -0.73, "ωB97M-V": -0.72, "spread": "0.26 eV (36%)"}, "reaction_energy_with_the_by_product_in_the_gas_eV": {"r²SCAN+rVV10": -0.56, "rev-vdW-DF2": -0.43, "optB88-vdW": -0.59, "HSE06-D3(BJ)": -0.66, "ωB97M-V": -0.67, "spread": "0.24 eV (43%)"}, "desorption_barrier_of_the_by_product_eV": {"r²SCAN+rVV10": 0.5, "rev-vdW-DF2": 0.4, "optB88-vdW": 0.49, "HSE06-D3(BJ)": 0.43, "ωB97M-V": 0.49, "spread": "0.10 eV (20%)"}, "vibrations": "calculated", "log10_prefactor_per_second_at_250_C": 12.5}, "log10_rate_of_the_fastest_reaction_per_site_per_second": {"r²SCAN+rVV10": [4.2, 4.1, 4.0], "rev-vdW-DF2": [4.1, 3.7, 3.1], "optB88-vdW": [4.2, 4.1, 4.0], "HSE06-D3(BJ)": [4.2, 4.1, 4.0], "ωB97M-V": [4.1, 4.1, 4.0], "spread": [0.1, 0.4, 0.9]}}}, "inhibitor_on_the_clean_surfaces": {"Cu(111)": {"cell": "0.88 nm², 64 atoms before the gas, 4×4 k-points and 510 eV", "whole_molecule": {"held_by": "no bond or hydrogen bond, going by distances", "shortest_distances_Å": {"its Cl to the face's Cu": 3.0}, "bader_charge_of_the_bound_molecule_e": -0.02, "binding_energy_eV": {"r²SCAN+rVV10": -0.55, "rev-vdW-DF2": -0.39, "optB88-vdW": -0.52, "spread": "0.16 eV (29%)"}, "vibrations": "calculated", "desorption": {"log10_prefactor_per_second_at_250_C": 15.9, "log10_rate_constant_per_second": {"r²SCAN+rVV10": [10.6, 11.6, 12.3], "rev-vdW-DF2": [12.4, "at once", "at once"], "optB88-vdW": [10.9, 11.9, 12.5], "spread": [1.8, null, null]}}}, "fastest_reaction_by_r²SCAN+rVV10_at_250_C": {"equation": "SiMe₂Cl₂ → SiC₂H₆Cl* + Cl*", "sort": "a reaction in which its Si–Cl bond parts", "lengths_at_its_top_Å": {"Si–Cl, parting": 2.21}, "bader_charge_of_the_gas's_atoms_at_its_end_e": -0.62, "barrier_eV": {"r²SCAN+rVV10": 0.88, "rev-vdW-DF2": 0.9, "optB88-vdW": 0.95, "spread": "0.07 eV (8%)"}, "top_eV": {"r²SCAN+rVV10": 0.34, "rev-vdW-DF2": 0.51, "optB88-vdW": 0.44, "spread": "0.17 eV (50%)"}, "reaction_energy_eV": {"r²SCAN+rVV10": -1.2, "rev-vdW-DF2": -0.73, "optB88-vdW": -0.75, "spread": "0.47 eV (39%)"}, "vibrations": "calculated", "log10_prefactor_per_second_at_250_C": 12.4}, "log10_rate_of_the_fastest_reaction_per_site_per_second": {"r²SCAN+rVV10": [-3.3, -2.4, -2.2], "rev-vdW-DF2": [-5.3, -4.9, -5.8], "optB88-vdW": [-4.4, -4.6, -5.7], "spread": [2.0, 2.5, 3.6]}, "other_reactions": [{"equation": "SiMe₂Cl₂ → SiMe₂Cl* + Cl*", "r²SCAN+rVV10": {"top_eV": 0.34, "reaction_energy_eV": -1.17}}, {"equation": "SiMe₂Cl₂ → C₂H₅Cl₂Si* + H*, by C–H scission", "doubts": ["Some of these results are doubtful; see the notes after them."], "r²SCAN+rVV10": {"top_eV": 0.79, "reaction_energy_eV": -0.23}, "notes_on_the_results": {"doubts": ["Its reaction energy is that of a lower form of the product, to which no way was calculated."]}}]}, "SiO₂": {"cell": "1.45 nm², 101 atoms before the gas, 1×1 k-points and 540 eV", "whole_molecule": {"held_by": "1 hydrogen bond between its Cl and the face's H", "shortest_distances_Å": {"its Cl to the face's H": 2.38}, "bader_charge_of_the_bound_molecule_e": 0.03, "binding_energy_eV": {"r²SCAN+rVV10": -0.78, "rev-vdW-DF2": -0.75, "optB88-vdW": -0.99, "HSE06-D3(BJ)": -0.93, "ωB97M-V": -0.82, "spread": "0.24 eV (31%)"}, "vibrations": "calculated", "desorption": {"log10_prefactor_per_second_at_250_C": 16.3, "log10_rate_constant_per_second": {"r²SCAN+rVV10": [8.3, 9.8, 10.9], "rev-vdW-DF2": [8.7, 10.1, 11.1], "optB88-vdW": [5.8, 7.8, 9.2], "HSE06-D3(BJ)": [6.5, 8.4, 9.6], "ωB97M-V": [7.8, 9.4, 10.5], "spread": [2.9, 2.3, 1.9]}}}, "fastest_reaction_by_r²SCAN+rVV10_at_250_C": {"equation": "O–H* + SiMe₂Cl₂ → O–SiMe₂Cl* + HCl", "sort": "exchange of its Cl with the face's O–H", "lengths_at_its_top_Å": {"O–H, parting": 1.0, "Si–Cl, parting": 2.3, "H–Cl, forming": 2.37, "Si–O, forming": 2.0}, "barrier_eV": {"r²SCAN+rVV10": 0.99, "rev-vdW-DF2": 1.04, "optB88-vdW": 1.14, "HSE06-D3(BJ)": 1.15, "ωB97M-V": 1.06, "spread": "0.16 eV (16%)"}, "top_eV": {"r²SCAN+rVV10": 0.21, "rev-vdW-DF2": 0.29, "optB88-vdW": 0.15, "HSE06-D3(BJ)": 0.22, "ωB97M-V": 0.23, "spread": "0.14 eV (67%)"}, "reaction_energy_with_the_by_product_in_the_gas_eV": {"r²SCAN+rVV10": -0.33, "rev-vdW-DF2": -0.32, "optB88-vdW": -0.49, "HSE06-D3(BJ)": -0.42, "ωB97M-V": -0.4, "spread": "0.17 eV (52%)"}, "desorption_barrier_of_the_by_product_eV": {"r²SCAN+rVV10": 0.3, "rev-vdW-DF2": 0.25, "optB88-vdW": 0.31, "HSE06-D3(BJ)": 0.27, "ωB97M-V": 0.26, "spread": "0.06 eV (20%)"}, "vibrations": "calculated", "log10_prefactor_per_second_at_250_C": 11.2}, "log10_rate_of_the_fastest_reaction_per_site_per_second": {"r²SCAN+rVV10": [-3.4, -2.7, -2.3], "rev-vdW-DF2": [-4.3, -3.5, -2.9], "optB88-vdW": [-2.8, -2.1, -1.8], "HSE06-D3(BJ)": [-3.5, -2.8, -2.3], "ωB97M-V": [-3.6, -2.9, -2.4], "spread": [1.5, 1.4, 1.1]}}}, "inhibitor_layers": {"Cu(111)": {"form": "a layer of SiC₂H₆Cl and Cl from SiMe₂Cl₂, held by Si–Cu and Cl–Cu bonds (SiMe₂Cl₂ → SiC₂H₆Cl* + Cl*)", "molecules_in_the_cell": 3, "molecules_per_nm2": 2.0, "height_Å": 4.1, "bonds_to_the_face_of_its_largest_fragment": {"Si–Cu": {"for_each_molecule": 2.0, "mean_Å": 2.48}, "Cl–Cu": {"for_each_molecule": 1.0, "mean_Å": 2.57}}, "share_of_the_face_hidden_from_above": 0.86, "widest_opening_from_above_Å": 1.3, "widest_opening_with_one_missing_Å": 6.6, "energy_of_adding_the_first_eV": {"r²SCAN+rVV10": -1.19, "rev-vdW-DF2": -0.73, "optB88-vdW": -0.75, "spread": "0.46 eV (39%)"}, "notes_on_the_results": {"doubts": ["By r²SCAN+rVV10 this form wouldn't be taken up in 100 s at 100 Pa and then stay for a second, between 100 and 300 °C, so the layer may not form."]}}, "SiO₂": {"form": "a layer of SiC₂H₆Cl from SiMe₂Cl₂, held by Si–O bonds, in place of some of the face's H (SiMe₂Cl₂ + H* → SiC₂H₆Cl* + HCl)", "molecules_in_the_cell": 4, "molecules_per_nm2": 2.8, "height_Å": 3.1, "bonds_to_the_face": {"Si–O": {"for_each_molecule": 1.0, "mean_Å": 1.64}}, "share_of_the_face_hidden_from_above": 0.78, "widest_opening_from_above_Å": 2.3, "widest_opening_with_one_missing_Å": 5.5, "face's_protons_left_in_the_cell": {"O–H": 2}, "energy_of_adding_the_first_eV": {"r²SCAN+rVV10": -0.58, "rev-vdW-DF2": -0.55, "optB88-vdW": -0.71, "HSE06-D3(BJ)": -0.66, "ωB97M-V": -0.62, "spread": "0.16 eV (28%)"}, "loss_by_heat": {"equation": "C₂H₆ClOSi* + H* → C₂H₇ClOSi", "doubts": ["Some of these results are doubtful; see the notes after them."], "top_eV": {"r²SCAN+rVV10": 1.94, "rev-vdW-DF2": 1.75, "optB88-vdW": 1.81, "HSE06-D3(BJ)": 1.87, "ωB97M-V": 1.95, "spread": "0.20 eV (10%)"}, "reaction_energy_with_the_by_product_in_the_gas_eV": {"r²SCAN+rVV10": 2.51, "rev-vdW-DF2": 2.23, "optB88-vdW": 2.52, "HSE06-D3(BJ)": 2.51, "ωB97M-V": 2.55, "spread": "0.32 eV (13%)"}, "vibrations": "calculated", "log10_rate_per_molecule_per_second": {"r²SCAN+rVV10": [-10.3, -5.6, -2.7], "rev-vdW-DF2": [-7.7, -3.8, -1.2], "optB88-vdW": [-10.3, -4.9, -1.7], "HSE06-D3(BJ)": [-10.2, -5.2, -2.2], "ωB97M-V": [-10.7, -5.8, -2.8], "spread": [3.0, 2.0, 1.6]}, "notes_on_the_results": {"doubts": ["The step C₂H₆ClOSi* + H* → C₂H₇ClOSi uses up a cell's 2 remaining acidic H, so by itself it can take at most 2 of its 4 molecules, and only thins the layer.", "The layer is crowded, in that its weakest molecule gains 0.3 eV less than a lone one in r²SCAN+rVV10. Any one molecule's loss can relieve that, so a fast loss may only thin the layer."]}}, "loss_by_H₂O": {"equation": "C₂H₆ClSi* + H₂O → C₂H₇ClOSi + H*", "doubts": ["Some of these results are doubtful; see the notes after them."], "top_eV": {"r²SCAN+rVV10": 0.8, "rev-vdW-DF2": 0.77, "optB88-vdW": 0.8, "HSE06-D3(BJ)": 0.91, "ωB97M-V": 0.92, "spread": "0.15 eV (19%)"}, "reaction_energy_with_the_by_product_in_the_gas_eV": {"r²SCAN+rVV10": 0.28, "rev-vdW-DF2": 0.24, "optB88-vdW": 0.43, "HSE06-D3(BJ)": 0.43, "ωB97M-V": 0.39, "spread": "0.19 eV (68%)"}, "vibrations": "calculated", "log10_rate_per_molecule_per_second": {"r²SCAN+rVV10": [-7.7, -5.9, -4.7], "rev-vdW-DF2": [-7.4, -5.6, -4.4], "optB88-vdW": [-7.8, -6.0, -4.7], "HSE06-D3(BJ)": [-9.0, -7.0, -5.5], "ωB97M-V": [-9.2, -7.1, -5.6], "spread": [1.8, 1.5, 1.2]}, "notes_on_the_results": {"doubts": ["A stretch of its way has no located saddle, and a higher one may lie there.", "The layer is crowded, in that its weakest molecule gains 0.3 eV less than a lone one in r²SCAN+rVV10. Any one molecule's loss can relieve that, so a fast loss may only thin the layer."]}}, "notes_on_the_results": {"doubts": ["By r²SCAN+rVV10 this form wouldn't be taken up in 100 s at 100 Pa and then stay for a second, between 100 and 300 °C, so the layer may not form."]}}}, "precursor_on_a_full_layer": {"Cu(111)": "It wasn't calculated, since this layer isn't shown to stay at any of these temperatures, by any of the methods.", "SiO₂": {"note": "These take the layer as given, though r²SCAN+rVV10 doesn't show it to stay at 150 or 250 or 350 °C.", "cell": "1.45 nm², with 137 atoms in the slab and its layer, 1×1 k-points and a cutoff of 540 eV", "whole_molecule": {"held_by": "bonding of its Hf to an inhibitor's Cl", "shortest_distances_Å": {"its Hf to an inhibitor's Cl": 2.91}, "height_of_its_Hf_above_the_undisturbed_layer's_highest_heavy_atom_Å": 0.9, "bader_charge_of_the_bound_molecule_e": -0.03, "binding_energy_eV": {"r²SCAN+rVV10": -0.47, "rev-vdW-DF2": -0.37, "optB88-vdW": -0.6, "HSE06-D3(BJ)": -0.62, "ωB97M-V": -0.58, "spread": "0.25 eV (53%)"}, "vibrations": "estimated", "desorption": {"log10_rate_constant_per_second": {"r²SCAN+rVV10": [12.0, "at once", "at once"], "rev-vdW-DF2": ["at once", "at once", "at once"], "optB88-vdW": [10.4, 11.8, 12.7], "HSE06-D3(BJ)": [10.2, 11.6, 12.6], "ωB97M-V": [10.7, 12.1, 13.0]}}}, "fastest_reaction_by_r²SCAN+rVV10_at_250_C": {"equation": "O–H* + HfCl₄ → O–HfCl₃* + HCl", "sort": "exchange of its Cl with the face's O–H", "lengths_at_its_top_Å": {"O–H, parting": 1.45, "H–Cl, forming": 1.41, "Hf–O, forming": 2.09}, "barrier_eV": {"r²SCAN+rVV10": 0.69, "rev-vdW-DF2": 0.74, "optB88-vdW": 0.71, "HSE06-D3(BJ)": 0.81, "ωB97M-V": 0.74, "spread": "0.12 eV (17%)"}, "top_eV": {"r²SCAN+rVV10": 0.22, "rev-vdW-DF2": 0.36, "optB88-vdW": 0.11, "HSE06-D3(BJ)": 0.18, "ωB97M-V": 0.16, "spread": "0.25 eV (114%)"}, "reaction_energy_with_the_by_product_in_the_gas_eV": {"r²SCAN+rVV10": 0.33, "rev-vdW-DF2": 0.4, "optB88-vdW": 0.19, "HSE06-D3(BJ)": 0.2, "ωB97M-V": 0.15, "spread": "0.25 eV (76%)"}, "desorption_barrier_of_the_by_product_eV": {"r²SCAN+rVV10": 0.48, "rev-vdW-DF2": 0.39, "optB88-vdW": 0.45, "HSE06-D3(BJ)": 0.4, "ωB97M-V": 0.44, "spread": "0.09 eV (19%)"}, "vibrations": "calculated and from the clean face and estimated", "log10_prefactor_per_second_at_250_C": 13.1}, "log10_rate_of_the_fastest_reaction_per_site_per_second": {"r²SCAN+rVV10": [-2.8, -2.4, -2.1], "rev-vdW-DF2": [-4.5, -3.8, -3.3], "optB88-vdW": [-1.5, -1.3, -1.2], "HSE06-D3(BJ)": [-2.4, -2.1, -1.8], "ωB97M-V": [-2.1, -1.8, -1.7], "spread": [3.0, 2.5, 2.1]}, "other_reactions": [{"equation": "O–[C₂H₆ClSi]* + HfCl₄ → O–HfCl₃* + [C₂H₆ClSi]Cl, where the inhibitor's group is in square brackets", "r²SCAN+rVV10": {"top_eV": 1.44, "reaction_energy_with_the_by_product_in_the_gas_eV": 0.43}}]}}, "precursor_on_a_layer_with_one_molecule_missing": {"Cu(111)": "It wasn't calculated, since this layer isn't shown to stay at any of these temperatures, by any of the methods.", "SiO₂": {"note": "These take the layer as given, though r²SCAN+rVV10 doesn't show it to stay at 150 or 250 or 350 °C.", "cell": "1.45 nm², with 128 atoms in the slab and its layer, 1×1 k-points and a cutoff of 540 eV", "whole_molecule": {"held_by": "bonding of its Hf to the face's O", "shortest_distances_Å": {"its Hf to the face's O": 2.3}, "height_of_its_Hf_above_the_undisturbed_layer's_highest_heavy_atom_Å": -1.1, "bader_charge_of_the_bound_molecule_e": -0.03, "binding_energy_eV": {"r²SCAN+rVV10": -0.91, "rev-vdW-DF2": -0.68, "optB88-vdW": -0.96, "HSE06-D3(BJ)": -1.03, "ωB97M-V": -1.01, "spread": "0.35 eV (38%)"}, "vibrations": "estimated", "desorption": {"log10_prefactor_per_second_at_250_C": 17.6, "log10_rate_constant_per_second": {"r²SCAN+rVV10": [6.8, 8.9, 10.3], "rev-vdW-DF2": [9.6, 11.2, 12.2], "optB88-vdW": [6.2, 8.4, 9.9], "HSE06-D3(BJ)": [5.4, 7.7, 9.3], "ωB97M-V": [5.6, 7.9, 9.5], "spread": [4.2, 3.5, 2.9]}}}, "fastest_reaction_by_r²SCAN+rVV10_at_250_C": {"equation": "O–H* + HfCl₄ → O–HfCl₃* + HCl", "sort": "exchange of its Cl with the face's O–H", "lengths_at_its_top_Å": {"O–H, parting": 1.5, "H–Cl, forming": 1.38, "Hf–O, forming": 2.05}, "barrier_eV": {"r²SCAN+rVV10": 0.71, "rev-vdW-DF2": 0.65, "optB88-vdW": 0.66, "HSE06-D3(BJ)": 0.77, "ωB97M-V": 0.79, "spread": "0.14 eV (20%)"}, "top_eV": {"r²SCAN+rVV10": -0.19, "rev-vdW-DF2": -0.02, "optB88-vdW": -0.3, "HSE06-D3(BJ)": -0.26, "ωB97M-V": -0.22, "spread": "0.28 eV (147%)"}, "reaction_energy_with_the_by_product_in_the_gas_eV": {"r²SCAN+rVV10": -0.22, "rev-vdW-DF2": -0.11, "optB88-vdW": -0.31, "HSE06-D3(BJ)": -0.34, "ωB97M-V": -0.34, "spread": "0.23 eV (105%)"}, "vibrations": "calculated and from the clean face and estimated", "log10_prefactor_per_second_at_250_C": 13.1}, "log10_rate_of_the_fastest_reaction_per_site_per_second": {"r²SCAN+rVV10": [2.0, 1.5, 1.2], "rev-vdW-DF2": [0.0, -0.1, -0.2], "optB88-vdW": [3.3, 2.5, 2.1], "HSE06-D3(BJ)": [2.7, 2.1, 1.7], "ωB97M-V": [2.3, 1.8, 1.4], "spread": [3.3, 2.6, 2.3]}, "other_reactions": [{"equation": "O–[C₂H₆ClSi]* + HfCl₄ → O–HfCl₃* + [C₂H₆ClSi]Cl, where the inhibitor's group is in square brackets", "r²SCAN+rVV10": {"top_eV": 1.27, "reaction_energy_with_the_by_product_in_the_gas_eV": -0.14}}]}}, "comparison": {"about": "These are calculated steps on ideal slabs, and no forecast of whether or where a film grows, even where the methods agree. A rule that we built on such steps called 22 of 50 published cases of selective deposition rightly (44%), where always saying “no selectivity” gets 25. What follows comes from the same states as the rates above. The precursor's uptake is how often an empty site gains it for at least a second. Where the bound molecule stays that long, every collision is assumed to count, less any that a calculated saddle before that state turns back. Otherwise it's the collisions times the chance of its likeliest reaction that leaves its central atom there. It has a range where a product can fall back or carry that atom off, or where the whole molecule, if it ignored its neighbours, would fill most sites but leaves within a second, as the further step that uses that state up takes a second or no time. Where r²SCAN+rVV10 has a by-product leave within that second, its calculated exit is the further step, and gives no range. By our own criterion the inhibitor stays where a lone molecule takes the layer's form within 100 s at 100 Pa, and then can't return to the gas within a second. A form that loses an H to a metal, or an acidic one to a bare metallic nitride's N or a metal's adsorbed O (whose hop to the metal is assumed), stays instead unless it's over 0.2 eV uphill in free energy, with that H adsorbed or gone as H₂ at 0.1 Pa, and always where we lack the H's energy. The layer is then taken to be complete, unless heat removes one of its molecules, or takes one over the top of a scission on a metal (other than a β hydrogen's), within a second, which may only thin it, and the precursor then has no rate. Nor has it where a form that wouldn't last crosses such a top, or loses one of two fragments other than H, sooner than it returns to the gas. Otherwise, where no form stays the surface is taken to be clean, though a few molecules may still break there, and where only another form does, whose layer wasn't calculated, the precursor has no rate. A layer is full by our own cut-off on what a further molecule gains, and a missing molecule's site is as it was before the inhibitor came. Further bonds, cross-links and reactions of a molecule's leftover ligands are left out, and only a few sorts of loss were searched. A form that has given off a by-product is assumed not to return, though on a hydroxylated oxide it might, by taking a neighbouring OH's proton.", "the_inhibitor's_fate": {"Cu(111)": {"r²SCAN+rVV10": ["reacts too slowly to stay", "reacts too slowly to stay", "doesn't stay"], "rev-vdW-DF2": ["reacts too slowly to stay", "doesn't stay", "doesn't stay"], "optB88-vdW": ["reacts too slowly to stay", "doesn't stay", "doesn't stay"]}, "SiO₂": {"r²SCAN+rVV10": ["reacts too slowly to stay", "reacts too slowly to stay", "reacts too slowly to stay"], "rev-vdW-DF2": ["reacts too slowly to stay", "reacts too slowly to stay", "reacts too slowly to stay"], "optB88-vdW": ["reacts too slowly to stay", "reacts too slowly to stay", "stays"], "HSE06-D3(BJ)": ["reacts too slowly to stay", "reacts too slowly to stay", "reacts too slowly to stay"], "ωB97M-V": ["reacts too slowly to stay", "reacts too slowly to stay", "reacts too slowly to stay"]}}, "log10_of_the_precursor's_uptake_on_Cu(111)_over_that_on_SiO₂": {"without the inhibitor": {"r²SCAN+rVV10": ["-3.0 to 0.0", "-5.5 to 0.0", "-7.1 to 0.0"], "rev-vdW-DF2": ["-8.7 to 0.1", "-9.8 to 0.4", "-10.1 to 0.9"], "optB88-vdW": ["-8.1 to 0.0", "-9.6 to 0.0", "-10.5 to 0.0"], "spread": [5.7, 4.3, 3.4]}}, "at_250_C": {"the inhibitor": "By r²SCAN+rVV10, on Cu(111) the inhibitor reacts too slowly to stay, and on SiO₂ it reacts too slowly to stay. On Cu(111) the inhibitor would react in about 10^2.4 s, so a longer dose or a slightly lower barrier would leave some of it. On SiO₂ the inhibitor would react in about 10^2.7 s, so a longer dose or a slightly lower barrier would leave some of it.", "without the inhibitor": "By r²SCAN+rVV10, on Cu(111) the precursor is taken up by reacting (HfCl₄ → HfCl₃* + Cl*), at about 10^-1 s⁻¹, or at about 10^4 s⁻¹ if that product, which can fall back, is used up at once. On SiO₂ the precursor is taken up by reacting (O–H* + HfCl₄ → O–HfCl₃* + HCl), at about 10^4 s⁻¹. Its calculated uptake is left undecided between the two by all 3 methods."}}, "run_times": {"about": "Measured hours of all the calculations that this pair draws on, most of which other records share. A card is a GPU.", "programs": ["dft", "dft", "PET-MAD-S 1.6.0", "simple-dftd3 1.7"], "r²SCAN+rVV10": {"core_hours": 840.02}, "rev-vdW-DF2": {"core_hours": 122.03}, "optB88-vdW": {"core_hours": 118.0}, "HSE06-D3(BJ)": {"core_hours": 63.52, "card_hours": 0.03}, "ωB97M-V": {"core_hours": 214.37, "card_hours": 0.06}, "searches, and other runs": {"core_hours": 346.75, "card_hours": 0.18}}}